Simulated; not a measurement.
{"material": "amorphous Nd₂Ti₂O₇ on monolayer WSe₂", "family": "amorphous insulators on monolayer channels", "design": {"channel": "WSe2", "host": "Ti", "guest": "Nd", "share": 0.5, "nitrogen": 0}, "what": "band alignment of amorphous Nd₂Ti₂O₇ and monolayer WSe₂, as the mean of 16 stacks", "method": "A stack is periodic, with one perfect trigonal prismatic sheet of 12 formula units between the two faces of a film of the insulator. The film was melted and quenched alone by the learned potential PET-MAD, with every mass set to 25 u, and four hydrogens on each face, which extra anions balance (two H₂O in an oxide). Restraints kept it within 21 Å, the anions apart, and each hydrogen on an anion near its face. That potential, with D3's dispersion, laid the sheet on the film and set the stack's height. Then r²SCAN+rVV10 relaxed its atoms for up to about eight steps at Γ, and r²SCAN at one other k-point lined up the sheet and the film's middle by the potentials at their atoms. The insulator's edges are medians over 6 cells of the glass alone, which PET-MAD quenched and r²SCAN relaxed. They are from PBE0 with 1/ε∞ of exact exchange, in one snapshot of PET-MAD's zero-point and 300 K vibrations. The sheet is cut from the 2H crystal, as r²SCAN+rVV10 relaxes that. Its edges are the free sheet's in HSE06, each moved as spin–orbit coupling moves r²SCAN's. The code is our DFT code, but for the crystal, the spin–orbit shifts and the glass's ε∞, which are VASP's. The optical permittivity is from r²SCAN in VASP.", "check_against_measurements": {"summary": "This method failed its check, against 20 barriers for holes by photoemission on MoS₂ and WS₂ of one or more layers. A change of insulator was 1.31 eV off (root mean square), where 0.5 was allowed and predicting no change gives 1.28. The values were 1.0 eV off, and the worst, one each of TiO₂ and ZnO, 2.5 eV. Three changes of channel on silica were 0.95 eV off, against 0.57. Six conduction edges by internal photoemission were from 0.4 eV too low to 1.4 eV too high. These figures are from before hydrogen was tethered to the anions in the melt. The channel's gap, which the barrier for electrons subtracts, is unchecked, as are the density, the permittivity and the bonds.", "properties": {}}, "known_limit": "Where our DFT code holds a lanthanide's 4f shell in the core, it uses pslibrary's PAW files with an added f projector. That projector was set by agreement with VASP, so a repeat in VASP isn't wholly independent.", "caveats": ["The barriers rest on the dipoles of the film's faces, which the potential and the assumed amount of hydrogen set, and the standard errors leave that out. The potential feels no long-range field, and nothing keeps a film unpolarised. So a stack's barriers are for the film's middle, between faces whose own can differ by 2 eV. An insulator that is grown on a sheet may meet it quite differently, and its screening of the sheet's gap isn't included.", "A stack has a gap if r²SCAN gives it over 0.3 eV at its one k-point. The others are averaged in, and the mean is unsound if they are the majority.", "The learned potential treated Nd as La. DFT has Nd with its 4f shell in the core, so the edges leave out any 4f levels.", "By our own rule, a cell is partly crystallised if its cations' strongest Bragg peak is over half a perfect crystal's. Glassy ones have 0.15 to 0.4 of it, and some lie between.", "The hybrid's gaps of these glasses can miss those of real films by about 2 eV either way. Silica's is 9.9 eV against a measured 8.9 (Afanas'ev and Stesmans, 2000).", "The quick quench leaves defects in some films, such as molecules of water, or silicon with under four anions."], "percent_of_stacks_with_a_gap": 100.0, "channel_gap_ev": 1.763, "values": {"electron_barrier_ev": 1.732, "hole_barrier_ev": 1.704, "insulator_gap_ev": 5.199, "density_g_cm3": 5.272, "optical_permittivity": 4.298}, "standard_errors_of_sampling": {"electron_barrier_ev": 0.086, "hole_barrier_ev": 0.067, "insulator_gap_ev": 0.071, "density_g_cm3": 0.042, "optical_permittivity": 0.028}, "standard_deviation_between_stacks_ev": 0.24, "with_the_glass_edges_from": {"r2scan": {"electron_barrier_ev": 0.976, "hole_barrier_ev": 0.91}, "hse06": {"electron_barrier_ev": 1.528, "hole_barrier_ev": 1.556}, "dielectric_dependent_pbe0_at_rest": {"electron_barrier_ev": 1.83, "hole_barrier_ev": 1.865}}, "partly_crystallised_but_counted_with_the_rest": {"stacks": "0 of 16", "cells_of_the_glass": "0 of 6"}, "estimate_for_four_sheets": {"how": "No such stack was calculated. Four free sheets' edges are placed by the potentials at their outermost sheet's atoms, in the monolayer's line-up. They are from a 6×6 k-mesh, which can widen the gap by about 0.1 eV.", "electron_barrier_ev": 1.848, "hole_barrier_ev": 1.761, "channel_gap_ev": 1.59}, "definitions": "The barrier for holes is the channel's valence edge less the insulator's, and that for electrons is the insulator's conduction edge less the channel's. By our own rule, the glass's valence edge passes over one filled level for every 20 anions, which in oxides usually puts it 0.2 to 0.7 eV under the highest, and with nitrogen can put it further. Its conduction edge passes over up to as many empty levels that are spread over fewer than ten atoms.", "run_times": ["r²SCAN and HSE06 on the channel in our DFT code, 2 runs (3 to 12 atoms): 24 to 45 s each on 16 vCPUs (AMD EPYC, Intel Xeon).", "melt, quench and vibrations of the glass with PET-MAD, 6 runs (99 atoms): 1,005 to 1,833 s each on 4 vCPUs (AMD EPYC, Intel Xeon).", "r²SCAN relaxation of the glass in our DFT code, 6 runs (99 atoms): 163 to 929 s each on 16 vCPUs (AMD EPYC, Intel Xeon).", "levels of the glass in our DFT code, once with HSE06 and twice with dielectric-dependent PBE0, 6 runs (99 atoms): 254 to 757 s each on 16 vCPUs (AMD EPYC, Intel Xeon).", "melt and quench of the film with PET-MAD, 16 runs (133 atoms): 672 to 4,160 s each on 4 vCPUs (AMD EPYC, Intel Xeon).", "relaxation of the sheet on the film with PET-MAD and D3, 16 runs (169 atoms): 341 to 634 s each on 4 vCPUs (AMD EPYC, Intel Xeon).", "r²SCAN+rVV10 relaxation of the stack in our DFT code, 16 runs (169 atoms): 128 to 305 s each on 16 vCPUs (AMD EPYC, Intel Xeon)."]}